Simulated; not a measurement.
{"formula": "Rh7Ir4Pt", "space_group": "P-1", "property": "orbital make-up of the electronic states", "method": {"name": "r²SCAN, with Löwdin's projections of the states", "program": "our DFT code", "known_error": "In our tests on 61 crystals, our DFT code and VASP agreed within 0.05 eV on a centre and 1 point on a share nine times in ten, but another choice of orbitals often changes a share by 10 to 60% of itself, and typically moves a centre by 0.1 eV, or by 0.3 for an early metal's d and 0.7 for a metal's p."}, "notes": ["Our DFT code projects the states on free atoms' orbitals, made orthogonal by Löwdin's method, and our own script averages over energy, so counts and shares are approximate.", "A shell's centre is the mean energy of the middle 80% of its filled states, over all its element's atoms, and its marks are the means around their 10% and 90% points. Its count includes its share of the bonds, so a formally empty shell has one too.", "Energies are from the Fermi level, and states are counted down to −12 eV. A shell may have gaps between its marks, so its centre is a mean and needn't be a level. Weight in a distant band can pull a mark far out, and the centre too.", "Densities of states are of both spins, and are converged to about 5%, except beside narrow peaks and in dips. Those at the Fermi level are averaged over about 0.1 eV, so beside a steep edge they take in its tail.", "The rest of the states lies in shells that aren't named, such as most elements' outer s, or in no orbital, as between the atoms. Most metals' empty p shells aren't projected on, so their neighbours' counts and shares take in part of that weight.", "These states are calculated without spin–orbit coupling, which would split Ir 5d and Pt 5d."], "structure": {"cell": {"a": 4.685, "b": 5.411, "c": 7.155, "alpha": 100.89, "beta": 109.13, "gamma": 90}, "sites": [["Rh", "1a", 0, 0, 0], ["Rh", "2i", 0.1682, 0.4162, 0.6631], ["Rh", "2i", 0.3342, 0.8356, 0.3365], ["Rh", "2i", 0.496, 0.2465, 0.0003], ["Ir", "2i", 0.1646, 0.9155, 0.6673], ["Ir", "2i", 0.3376, 0.3318, 0.3364], ["Pt", "1c", 0, 0.5, 0]], "relaxed_in": "r²SCAN", "starting_structure": "a calculated one from the Alexandria database"}, "values": {"filled_shells": {"Rh 4d": {"electrons_per_atom": 8.1, "centre_eV": -3.22, "lower_mark_eV": -6.0, "upper_mark_eV": -0.8}, "Ir 5d": {"electrons_per_atom": 7.8, "centre_eV": -3.77, "lower_mark_eV": -6.3, "upper_mark_eV": -0.9}, "Pt 5d": {"electrons_per_atom": 8.8, "centre_eV": -4.08, "lower_mark_eV": -6.2, "upper_mark_eV": -1.2}}, "states_at_the_fermi_level_per_eV_per_atom": 1.08, "mean_states_per_eV_per_atom_in_ranges_from_the_fermi_level": {"−1.5 to 0 eV": 1.1, "−0.3 to 0 eV": 1.03, "0 to 0.3 eV": 1.21, "0 to 1.5 eV": 1.04}, "shares_at_the_fermi_level_percent": {"Rh 4d": 61, "Ir 5d": 29, "Pt 5d": 6, "the rest": 5}, "states_at_the_fermi_level_per_eV_per_atom_of_its_element": {"Rh 4d": 1.13, "Ir 5d": 0.93, "Pt 5d": 0.73}}, "ground_state": {"method": "r²SCAN", "program": "our DFT code", "energy_above_hull_meV_per_atom": 8, "magnetic_order": "none"}, "notes_on_the_results": {"notes": ["Within 1.5 eV of the Fermi level the density of states, per eV and atom and averaged over about 0.1 eV, is highest (1.66) at +0.45 eV. Within 1.5 eV of the Fermi level it is lowest (0.23) at the upper end of that range."]}, "run_times": {"this_property": ["Our DFT code, r²SCAN single point with density of states (12 atoms, 336 k-points, 1,950-point k-mesh for the density of states): 2.5 min on 16 vCPUs (Intel Xeon)."]}}